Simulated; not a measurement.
{"formula": "Cr2VO5", "space_group": "I4_1/amd", "property": "magnetic ground state among collinear orders", "method": {"name": "r²SCAN+U (U = 1 eV on Cr and 1 eV on V)", "program": "dft", "known_error": "On oxides and halides with a U in our tests, it told rightly whether a magnet has a net moment or is an antiferromagnet in 158 of 184, missed measured ordered moments by 0.3 μB on average, and gave an order to 10 of 11 that really have none. Its competing phases and elements may have used any of our builds. Put on one zero, their energies agreed within 0.13 meV per atom in nine of ten, but about one magnetic run in fifty ended in another state."}, "notes": ["The moments are spins alone, and a site's is that within a sphere whose radius is about 0.4 of its atom's shortest bond.", "A label such as O1 counts that element's sites, in the structure's order.", "In our tests on oxides, the gap in r²SCAN with a U missed measured ones by 0.5 eV on average, and was about as often too wide as too narrow."], "caution": "Some of these results are doubtful; see the notes after them.", "structure": {"origin_choice": 2, "cell": {"a": 5.506, "c": 12.516}, "sites": [["Cr", "8c", 0, 0, 1], ["V", "4b", 0, 0.25, 0.375], ["O", "4a", 0, 0.75, 0.125], ["O", "16h", 0, 0.0191, 0.7013]], "relaxed_in": "r²SCAN+U (U = 1 eV on Cr and 1 eV on V)", "starting_structure": "a calculated one from the Alexandria database"}, "values": {"magnetic_order": "ferromagnetic", "kind_of_order_is_decided_in_this_method": true, "net_moment_μB_per_formula_unit": 7.0, "magnetisation_T": 0.86, "site_moments_μB": {"Cr": 2.51, "V": 0.78, "O1": -0.07, "O2": -0.03}, "list_of_orders": [{"order": "parallel spins", "energy_meV_per_magnetic_atom": 0}, {"order": "spins opposed in all of the Cr–Cr pairs at 2.75 Å, half of the Cr–V pairs at 3.45 Å and all of the V–V pairs at 4.17 Å", "energy_meV_per_magnetic_atom": 15.2}, {"order": "spins opposed in all of the Cr–Cr pairs at 2.75 Å, half of the Cr–V pairs at 3.45 Å and half of the V–V pairs at 4.17 Å", "energy_meV_per_magnetic_atom": 15.9}, {"order": "Cr opposed to V (spins opposed in none of the Cr–Cr pairs at 2.75 Å, all of the Cr–V pairs at 3.45 Å and none of the V–V pairs at 4.17 Å)", "energy_meV_per_magnetic_atom": 78}]}, "ground_state": {"method": "r²SCAN+U", "program": "dft", "energy_above_hull_meV_per_atom": 84}, "notes_on_the_results": {"notes": ["By their coarse meshes of k-points, the list's energies can be several meV off.", "This is the lowest state found from 13 collinear starts. The list's distances and energies, per Cr or V atom, are from rougher runs with fewer k-points, on the structure relaxed from parallel spins. With the two compared states relaxed and with the full k-points, the best other state lies 12.9 meV per Cr or V atom higher. The gap depends on the magnetic order: on the k-points of the final runs in r²SCAN+U, an order with opposed spins at +12.9 meV per Cr or V atom has a gap about 0.4 eV wider than the given order's. The list leaves out further states, from +21 up.", "The electrons with a U may settle in several states, and this is the lowest that a search found in this cell."]}}